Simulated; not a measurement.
{"formula": "Ni2VSn", "space_group": "Fm-3m", "property": "relaxed structure and ground state", "method": {"name": "rVV10", "program": "VASP 6.6.1", "in_general": "The crystal is relaxed with density functional theory in VASP, a plane-wave PAW code, using rVV10, a nonlocal van der Waals functional, with spin. DFT starts from a learned potential's guess (PET-MAD or PET-OMat) where that lies near the starting structure, and from the starting structure too where the guess goes far. A few collinear magnetic orders are tried wherever a moment survives, and the relaxation keeps the starting symmetry unless such an order lowers it. All this is at 0 K, for perfectly ordered crystals, without zero-point energy, spin–orbit coupling or a Hubbard U. VASP gives the energies, forces and stresses, and our own optimiser moves the atoms and the cell, with the stress corrected for the finite cutoff.", "caveats": ["This functional's exchange is a GGA's, which makes a magnetic insulator's gap far too narrow, or closes it. In our test rev-vdW-DF2 gave NiCl₂ 1.0 eV, where HSE06 gave 4.2."]}, "notes": ["This functional's exchange is a GGA's, which makes a magnetic insulator's gap far too narrow, or closes it. In our test rev-vdW-DF2 gave NiCl₂ 1.0 eV, where HSE06 gave 4.2."], "values": {"volume_Å3_per_atom": 14.06, "density_g_per_cm3": 8.48, "formation_energy_eV_per_atom": -0.067, "band_gap_eV": 0.0, "magnetic_order": "antiferromagnetic", "net_spin_moment_μB_per_formula_unit": 0.0, "largest_atomic_spin_moment_μB": 0.9}, "structure": {"cell": {"a": 6.082}, "sites": [["Ni", "8c", 0.25, 0.25, 0.25], ["V", "4a", 0, 0, 0], ["Sn", "4b", 0.5, 0.5, 0.5]], "relaxed_in": "rVV10", "starting_structure": "a measured one from the Crystallography Open Database", "before_relaxation": {"space_group": "Fm-3m", "cell": {"a": 6.035}, "sites": [["Ni", "8c", 0.25, 0.25, 0.25], ["V", "4a", 0, 0, 0], ["Sn", "4b", 0.5, 0.5, 0.5]]}}, "measured": ["Measured at an unlisted temperature: a = 6.035 Å (Dopovidi Akademii Nauk Ukrains'koi RSR, page 1606, 1963; COD 1522212). The relaxed volume is 2.4% larger."], "notes_on_the_results": {"notes": ["Relaxed Ni₂VSn: space group Fm-3m, 4 atoms in the primitive cell, 14.06 Å³ per atom, 8.48 g/cm³", "Neighbours: Ni has 4 V at 2.63 Å, 4 Sn at 2.63 Å and 6 Ni at 3.04 Å. V has 8 Ni at 2.63 Å and 6 Sn at 3.04 Å. Sn has 8 Ni at 2.63 Å and 6 V at 3.04 Å.", "Formation energy: −0.067 eV per atom, from ferromagnetic fcc Ni (space group Fm-3m), bcc V (space group Im-3m) and grey Sn (space group Fd-3m).", "Magnetism: antiferromagnetic, with no net moment. Spins are opposed in half of the V–V pairs at 4.30 Å and in all at 6.08 Å. The spins form alternating (111) layers, 3.5 Å apart. The moments within atomic spheres, whose radii are about 0.4 of each atom's shortest bond and so grow with it, are Ni ±0.03, V ±0.90 μB. DFT often gives a metal weak moments that the real one lacks, so these may not be real.", "This is the lowest state found from six collinear starts. On the structure relaxed from parallel spins, rougher runs with fewer k-points give the states these energies in meV per V, by the share of V–V pairs that are opposed: this order (half at 4.30 Å and all at 6.08 Å), −7.4; 2/3 at 4.30 Å and 1/3 at 6.08 Å, −5.2; no moments, −2.4; 2/3 at 4.30 Å and none at 6.08 Å (0.6 μB on V), −1.0; parallel (0.4 μB on V), 0. With the full k-points, and relaxed only where that promised a gain, this state lies 12.9 meV per V below the state without moments. This order promised next to none, so its structure is the one to which the parallel start relaxed.", "Band gap (rVV10): none, so it is a metal. The density of states at the Fermi level, averaged over about 0.1 eV, is 1.22 per eV per atom."]}, "run_times": {"this_calculation": ["VASP, rVV10 single point, 9 runs: from 24 s (4 atoms, 5×5×5 k-mesh, spin-polarised, light settings) to 13 min (8 atoms, 1,372 k-points, spin-polarised) on 16 vCPUs, summing to 23 min.", "VASP, rVV10 single point (16 atoms, 128 k-points, spin-polarised, light settings): 8.5 min on 32 vCPUs (Intel Xeon).", "The learned potential PET-OMat, finite-difference Hessian to precondition DFT's relaxation, 8 runs (4 atoms): 6 to 9 s each on 4 vCPUs, summing to 61 s.", "VASP, rVV10 relaxation, 8 runs (4 atoms, spin-polarised): from 3.0 min (7×7×7 k-mesh, 5 steps) to 12 min (14×14×14 k-mesh, 4 steps) on 16 vCPUs, summing to 52 min.", "VASP, rVV10 single point with band energies (8 atoms, 1,372 k-points, bands at 98 k-points, spin-polarised): 19 min on 16 vCPUs (AMD EPYC).", "Together these used 30 vCPU-hours."]}}